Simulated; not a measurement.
{"formula": "Ca8RhPt2", "space_group": "Cm", "property": "electric field gradients and quadrupole couplings", "method": {"name": "r²SCAN", "program": "dft", "known_error": "These runs use's own PAW data, which differ from the ground state's."}, "notes": ["The gradients are for atoms at rest. Vzz is the tensor's principal value of largest size. A coupling is the size of eQVzz/h, for the isotope's tabulated quadrupole moment Q (Stone, IAEA, INDC(NDS)-0833, 2021). A site's number counts its element's sites in the structure's order.", "Spin–orbit coupling is left out, which can move the gradients at and beside Pt. In our tests it moved some heavy elements' by next to nothing, and Bi's in Bi₂Se₃ by over half.", "We haven't compared a gradient at Pt with measurement, so the known error doesn't cover it."], "caution": "Some of these results are doubtful; see the notes after them.", "structure": {"cell": {"a": 8.689, "b": 12.76, "c": 6.211, "beta": 108.58}, "sites": [["Ca", "2a", 0, 0, 0], ["Ca", "2a", 0.29, 0, 0.6145], ["Ca", "4b", 0.1359, 0.2896, 0.7937], ["Ca", "4b", 0.3456, 0.3689, 0.3802], ["Ca", "4b", 0.4395, 0.1334, 0.1852], ["Rh", "2a", 0.6367, 0, 0.9913], ["Pt", "4b", 0.1513, 0.1837, 0.3138]], "relaxed_in": "r²SCAN", "starting_structure": "a calculated one from the Alexandria database"}, "values": {"sites": {"Ca1": {"Vzz_1e21_V_per_m2": 1.53, "asymmetry": 0.21, "isotope": "43Ca", "quadrupole_coupling_size_MHz": 1.51, "highest_NQR_line_MHz": 0.322}, "Ca2": {"Vzz_1e21_V_per_m2": 2.79, "asymmetry": 0.1, "isotope": "43Ca", "quadrupole_coupling_size_MHz": 2.75, "highest_NQR_line_MHz": 0.589}, "Ca3": {"Vzz_1e21_V_per_m2": -2.51, "asymmetry": 0.76, "isotope": "43Ca", "quadrupole_coupling_size_MHz": 2.48, "highest_NQR_line_MHz": 0.499}, "Ca4": {"Vzz_1e21_V_per_m2": 1.85, "asymmetry": 0.57, "isotope": "43Ca", "quadrupole_coupling_size_MHz": 1.83, "highest_NQR_line_MHz": 0.379}, "Ca5": {"Vzz_1e21_V_per_m2": 3.45, "asymmetry": 0.61, "isotope": "43Ca", "quadrupole_coupling_size_MHz": 3.4, "highest_NQR_line_MHz": 0.7}, "Rh": {"Vzz_1e21_V_per_m2": -3.38, "asymmetry": 0.93}, "Pt": {"Vzz_1e21_V_per_m2": -15.0, "asymmetry": 0.27, "Vzz_axis": "at 79° to its shortest bond (to Ca)"}}}, "ground_state": {"method": "r²SCAN", "program": "dft", "energy_above_hull_meV_per_atom": 85, "magnetic_order": "none"}, "notes_on_the_results": {"notes": ["By Löwdin's projections in the DFT code, Pt's d orbitals hold 9.21 electrons, and dxy + dx²−y² − (dxz + dyz)/2 − dz² is −0.02, with z along the axis of Vzz. These counts move charge from anions to cations, so they compare only between sites with like neighbours, and to about 0.03 electron. A positive imbalance makes Vzz more positive, but uneven p orbitals, which aren't counted, often outweigh it.", "The gradient at Pt is what is left of large parts that cancel.", "At Ca1, Ca2, Ca3, Ca4, Ca5 and Rh, a coarser mesh of k-points may change the gradient by up to a quarter, or by 0.04 × 10²¹ V/m² where it is small.", "Where the asymmetry is near 1, Vzz's sign and axis say little."]}, "run_times": {"this_property": ["r²SCAN single point with electric field gradients (11 atoms, 640 k-points): 3.2 min on 4 vCPUs (Intel Xeon).", "r²SCAN single point with electric field gradients on a coarser k-mesh as a check (11 atoms, 288 k-points): 2.2 min on 4 vCPUs (Intel Xeon).", "r²SCAN single point (11 atoms, 288 k-points): 29 s on 16 vCPUs (AMD EPYC).", "Together these used 29 vCPU-minutes."]}}